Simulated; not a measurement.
{"formula": "Bi3Te4", "space_group": "R-3m", "property": "surface energy and work function", "of": {"face": "(1 0 -1 1)", "termination": "Te, with Bi at 1.16 Å, Te at 2.28 Å and Bi at 3.43 Å beneath it as cut"}, "method": {"name": "r²SCAN+rVV10 on a slab", "program": "dft", "known_error": "In our r²SCAN tests, work functions were 0.2 eV too low on average and up to 0.7 (37 faces of 16 crystals), and five elements' mean surface energies within 21% of measurement; compounds' are untested."}, "notes": ["The surface stress is rough: in our test on one face of a metal, it went from 0.8 to 1.9 N/m with the mesh and the thickness.", "Layers, chains or molecules can stay where the learned potential left them, with forces under the limit, so the outer atoms' moves are unsure.", "The cut isn't flat, but goes round some atoms.", "The cut breaks 9.8 Bi–Te (3.07 to 3.32 Å) bonds per nm², for the two new faces together.", "The slab is bare and stoichiometric. A learned potential (PET-OMat) chose its cut and starting positions, from which r²SCAN+rVV10 relaxed it. A reconstruction may have been missed, and no other thickness was tried.", "The values leave out spin–orbit coupling."], "structure": {"cell": {"a": 4.591, "c": 39.666}, "sites": [["Bi", "3a", 0, 0, 0], ["Bi", "6c", 0, 0, 0.4276], ["Te", "6c", 0, 0, 0.1332], ["Te", "6c", 0, 0, 0.2895]], "relaxed_in": "r²SCAN+rVV10", "starting_structure": "a calculated one from the Alexandria database", "slab": {"atoms": 28, "thickness_A": 15.8, "surface_cell": {"a": 4.59, "b": 13.49, "gamma": 99.8}}}, "values": {"surface_energy_J_per_m2": 0.42, "work_function_eV": 4.55, "tensile_surface_stress_averaged_over_directions_N_per_m": 0.7, "outer_atoms_move_out_from_slab_middle_A": {"Te": -0.53}}, "ground_state": {"method": "r²SCAN+rVV10", "program": "dft", "energy_above_hull_meV_per_atom": 68, "magnetic_order": "none"}, "notes_on_the_results": {"notes": ["Another cut of this face gives 0.4 J/m²."]}, "run_times": {"this_property": ["The learned potential PET-OMat, first guess at the structure, which DFT may not use (7 atoms): 11 s on 4 vCPUs (AMD EPYC).", "The learned potential PET-OMat, screening and relaxations of candidate slabs, 3 runs (at most 112 atoms): from 51 s (1 face) to 3.8 min (15 faces) on 16 vCPUs (AMD EPYC), summing to 5.7 min.", "r²SCAN+rVV10 relaxation in a fixed cell (7 atoms, 64 k-points, cell with vacuum, 4 steps): 9 s on 4 vCPUs (AMD EPYC 9R45).", "r²SCAN+rVV10 relaxation in a fixed cell, 3 runs (28 atoms, 24 k-points, cell with vacuum): from 64 s (7 steps) to 2.6 min (9 steps) on 16 vCPUs (Intel Xeon), summing to 5.8 min.", "r²SCAN+rVV10 single point, 4 runs: from 11 s (7 atoms, 144 k-points, cell with vacuum) to 4.3 min (28 atoms, 60 k-points, cell with vacuum) on 4 vCPUs (Intel Xeon), summing to 8.4 min.", "r²SCAN+rVV10 single point, 3 runs: from 48 s to 84 s (both of those: 28 atoms, 60 k-points, cell with vacuum) on 16 vCPUs (Intel Xeon), summing to 3.0 min.", "Together these used 4.5 vCPU-hours.", "These runs were for 4 cuts of its faces together."]}}